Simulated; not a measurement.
{"material": "amorphous B₅₆Al₄₄ oxide", "family": "silicate glasses and oxynitrides", "design": {"base": "B", "second": "Al", "second_percent": 44, "third": null, "third_percent": 0, "fourth": null, "fourth_percent": 0, "nitrogen": 0}, "nominal_atomic_percent": {"Al": 17.6, "B": 22.4, "O": 60.0}, "method": "One cell of this glass, which learned potentials quenched from the melt and DFT then relaxed. One cell's values scatter about the glass's. Springs kept the hot anions from pairing. So fast a quench leaves more disorder than a real glass has, and the composition may really crystallise or unmix. VASP then calculated the cells in r²SCAN+rVV10 at one k-point, without spin. A cell counts as relaxed if no force is over 0.15 eV/Å. A learned potential proposes how the ions follow a strain or a field, and directions in which it slides are pinned. That can leave one cell's modulus a fifth too high. The moduli are Voigt's averages, an upper bound. Neighbours are counted within 1.32 times the cation's usual distance to its three nearest anions, and their means are over the cations. The mean bond length averages each kind of bond's median. The formation energy is from the elements' crystals and molecules, whose runs had their own cutoff and k-meshes, with no correction. The electrons' responses are plain r²SCAN's. The spectrum is of independent electrons on a finer mesh, with the empty bands raised by HSE06's shift. Tauc's line is fitted where α is 30,000 to 200,000 per cm, and no gap is given where it ends well below the cells' lowest transitions. The index is at 633 nm, from ε∞ in a finite field, with that spectrum's dispersion.", "check_against_measurements": {"summary": "Against measurements on dense films and bulk glasses of oxides and oxynitrides, this method's mean error, and its root-mean-square error in a change, were: density 1% low and 5% (45 cases); Young's modulus 18% low and 21% (29 cases); index 1% high and 3% (34 cases); dielectric constant κ 3% low and 37% (76 cases); Tauc gap 13% low and 23% (31 cases, and 1 with no value). Over amorphous materials of all sorts, they were 1% high and 2% for 50 bond lengths, and 1% high and 13% for 53 coordination numbers. No formation energy or thermal conductivity was compared.", "properties": {"density": {"bar": "met", "least_change_taken_as_resolved": "12%"}, "Young's modulus": {"bar": "missed, with an error in a change of 21% (23% among films), against a bar of 11% and 64% for predicting no change", "least_change_taken_as_resolved": "26%"}, "refractive index": {"bar": "missed, with an error in a change of 4.1% among films, against a bar of 3.5% and 19% for predicting no change", "least_change_taken_as_resolved": "7%"}, "dielectric constant κ": {"bar": "missed, with an error in a change of 37% (45% among films), against a bar of 15% and 90% for predicting no change", "least_change_taken_as_resolved": "57%"}, "Tauc gap": {"bar": "missed, with an error in a change of 23%, against a bar of 9% and 39% for predicting no change", "least_change_taken_as_resolved": "26%"}, "mean bond length": {"bar": "missed, with an error in a change of 2.7% among films, against a bar of 2% and 22% for predicting no change", "least_change_taken_as_resolved": "4%"}, "mean coordination number": {"bar": "missed, with an error in a change of 13% (15% among films), against a bar of 10% and 69% for predicting no change", "least_change_taken_as_resolved": "17%"}}}, "atoms_in_the_cell": {"Al": 18, "B": 22, "O": 60}, "density_g_per_cm3": 2.363, "youngs_modulus_gpa": 76.327, "mean_coordination": 3.7, "mean_bond_length_angstrom": 1.615, "formation_energy_ev_per_atom": -2.814, "bulk_modulus_gpa": 50.051, "shear_modulus_gpa": 30.633, "failures": [], "structure_from_the_learned_potential": {"cubic_cell_side_angstrom": 10.574, "positions_angstrom": {"Al": [[6.806, 5.115, 7.126], [10.163, 1.245, 7.714], [1.929, 7.547, 9.284], [5.083, 8.448, 3.698], [4.101, 5.403, 7.774], [8.579, 9.603, 7.143], [2.362, 5.031, 4.855], [5.593, 0.548, 7.217], [3.614, 6.144, 0.09], [0.764, 9.842, 9.07], [9.987, 5.39, 3.456], [0.573, 4.702, 0.182], [0.914, 1.977, 0.177], [7.839, 1.938, 5.672], [2.012, 8.49, 3.764], [4.058, 4.047, 2.263], [9.433, 7.575, 10.014], [6.246, 7.005, 9.63]], "B": [[1.259, 6.453, 1.681], [4.903, 3.168, 7.947], [2.041, 0.064, 2.007], [3.514, 7.359, 5.849], [5.992, 5.934, 1.644], [7.316, 7.568, 5.441], [8.521, 5.257, 9.797], [8.677, 3.666, 7.682], [3.293, 3.371, 10.153], [6.826, 9.693, 9.254], [8.745, 2.73, 3.159], [1.594, 2.561, 6.21], [7.964, 9.619, 0.707], [3.55, 8.855, 1.113], [6.278, 0.41, 1.964], [4.472, 1.745, 1.017], [10.168, 7.246, 7.534], [5.843, 0.388, 4.467], [7.595, 6.93, 3.161], [0.361, 6.979, 5.389], [8.812, 3.331, 0.826], [3.361, 9.349, 7.547]], "O": [[7.762, 10.283, 10.044], [5.231, 4.116, 6.949], [5.38, 6.296, 0.434], [8.808, 6.641, 3.63], [2.229, 3.585, 5.863], [10.178, 3.196, 0.529], [0.713, 5.773, 4.691], [8.186, 4.789, 8.355], [8.301, 2.592, 1.845], [7.132, 6.624, 1.936], [7.864, 6.517, 9.955], [7.084, 6.385, 6.0], [5.708, 6.092, 8.238], [1.04, 8.1, 5.148], [1.8, 3.442, 10.161], [6.193, 1.163, 5.613], [3.724, 8.171, 6.881], [6.021, 8.701, 9.653], [1.768, 6.107, 0.412], [2.334, 9.198, 8.46], [3.735, 4.405, 0.509], [8.086, 4.225, 0.126], [9.127, 7.881, 8.219], [3.323, 7.938, 0.123], [8.384, 1.836, 4.077], [8.692, 0.851, 6.708], [7.867, 3.531, 6.539], [2.832, 10.023, 1.032], [9.891, 6.867, 6.236], [6.058, 0.862, 3.237], [0.528, 0.982, 9.376], [7.282, 10.059, 1.814], [4.005, 10.482, 7.351], [9.686, 2.924, 8.084], [5.539, 2.031, 8.117], [3.343, 5.989, 6.094], [1.294, 1.119, 1.605], [6.685, 7.612, 4.031], [0.982, 1.552, 6.594], [3.583, 7.749, 4.504], [5.467, 5.058, 2.486], [4.194, 2.348, 2.188], [6.862, 10.051, 7.899], [3.853, 3.742, 8.703], [8.806, 8.596, 0.741], [1.655, 7.442, 2.436], [5.264, 9.791, 4.75], [2.869, 4.693, 3.306], [2.007, 10.123, 3.269], [4.439, 8.579, 2.12], [0.271, 5.517, 1.918], [10.236, 10.001, 7.729], [9.924, 5.688, 9.941], [5.502, 0.819, 0.917], [0.822, 6.965, 7.992], [3.167, 6.271, 8.946], [9.506, 3.79, 3.525], [0.517, 8.418, 10.072], [3.782, 2.079, 10.438], [7.886, 8.702, 5.811]]}}, "structure_relaxed_by_dft": {"cubic_cell_side_angstrom": 10.576, "positions_angstrom": {"Al": [[6.804, 5.122, 7.117], [10.163, 1.246, 7.724], [1.927, 7.541, 9.299], [5.085, 8.45, 3.688], [4.099, 5.409, 7.764], [8.586, 9.607, 7.148], [2.367, 5.028, 4.852], [5.607, 0.548, 7.238], [3.615, 6.14, 0.082], [0.77, 9.844, 9.07], [9.991, 5.391, 3.456], [0.568, 4.704, 0.183], [0.896, 1.982, 0.182], [7.833, 1.939, 5.681], [2.014, 8.493, 3.77], [4.06, 4.041, 2.26], [9.432, 7.572, 10.028], [6.235, 7.015, 9.625]], "B": [[1.264, 6.463, 1.681], [4.907, 3.166, 7.953], [2.046, 0.074, 2.009], [3.519, 7.365, 5.844], [5.999, 5.928, 1.638], [7.318, 7.577, 5.439], [8.505, 5.264, 9.795], [8.678, 3.67, 7.687], [3.289, 3.365, 10.14], [6.844, 9.697, 9.273], [8.721, 2.727, 3.155], [1.602, 2.562, 6.221], [7.98, 9.607, 0.74], [3.565, 8.864, 1.102], [6.286, 0.419, 1.97], [4.471, 1.735, 0.999], [10.166, 7.246, 7.548], [5.838, 0.397, 4.469], [7.61, 6.941, 3.155], [0.368, 6.968, 5.401], [8.794, 3.327, 0.823], [3.368, 9.35, 7.554]], "O": [[7.789, 10.27, 10.068], [5.231, 4.121, 6.953], [5.377, 6.304, 0.431], [8.83, 6.662, 3.618], [2.232, 3.587, 5.863], [10.164, 3.199, 0.527], [0.713, 5.758, 4.695], [8.18, 4.797, 8.356], [8.281, 2.573, 1.835], [7.14, 6.615, 1.936], [7.851, 6.526, 9.951], [7.087, 6.384, 5.984], [5.706, 6.103, 8.23], [1.066, 8.081, 5.167], [1.79, 3.444, 10.168], [6.191, 1.159, 5.625], [3.723, 8.176, 6.876], [6.026, 8.711, 9.664], [1.765, 6.116, 0.401], [2.335, 9.194, 8.465], [3.74, 4.4, 0.501], [8.066, 4.231, 0.131], [9.127, 7.894, 8.23], [3.323, 7.936, 0.12], [8.376, 1.838, 4.087], [8.692, 0.858, 6.719], [7.864, 3.534, 6.54], [2.838, 10.034, 1.028], [9.897, 6.861, 6.246], [6.052, 0.881, 3.24], [0.517, 0.979, 9.387], [7.289, 10.061, 1.838], [4.021, 10.485, 7.368], [9.686, 2.925, 8.094], [5.559, 2.037, 8.127], [3.344, 5.99, 6.09], [1.304, 1.139, 1.611], [6.692, 7.625, 4.023], [0.988, 1.555, 6.613], [3.591, 7.753, 4.497], [5.476, 5.04, 2.475], [4.186, 2.342, 2.171], [6.883, 10.062, 7.916], [3.84, 3.74, 8.698], [8.81, 8.572, 0.769], [1.654, 7.456, 2.435], [5.259, 9.797, 4.736], [2.879, 4.706, 3.296], [2.02, 10.123, 3.27], [4.46, 8.591, 2.107], [0.286, 5.512, 1.924], [10.247, 10.002, 7.724], [9.914, 5.691, 9.953], [5.512, 0.813, 0.91], [0.818, 6.955, 8.01], [3.168, 6.27, 8.941], [9.466, 3.807, 3.503], [0.512, 8.423, 10.075], [3.774, 2.066, 10.423], [7.895, 8.706, 5.818]]}}, "run_times": ["melt and quench on the learned potential PET-MAD-S 1.6 (with VASP's single points, to correct its pressure), 6 runs (100 atoms): 2,994 to 9,668 s each on 4 vCPUs (AMD EPYC, Intel Xeon).", "r²SCAN+rVV10 relaxation in VASP, 6 runs (100 atoms): 191 to 781 s each on 16 vCPUs (AMD EPYC, Intel Xeon).", "r²SCAN response to a field in VASP, 4 runs (100 atoms): 663 to 998 s each on 16 vCPUs (AMD EPYC, Intel Xeon).", "r²SCAN+rVV10 force constants in VASP, 4 runs (100 atoms): 390 to 548 s each on 16 vCPUs (AMD EPYC, Intel Xeon).", "r²SCAN+rVV10 elastic constants in VASP, 6 runs (100 atoms): 517 to 1,057 s each on 16 vCPUs (AMD EPYC, Intel Xeon).", "HSE06 levels in VASP, 4 runs (100 atoms): 92 to 132 s each on 16 vCPUs (AMD EPYC, Intel Xeon).", "r²SCAN optical spectrum in VASP, 4 runs (100 atoms): 354 to 891 s each on 16 vCPUs (AMD EPYC, Intel Xeon)."]}